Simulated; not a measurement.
{"material": "amorphous SiO₂/largely crystalline HfO₂ with an oxide layer of 75% Ba and 25% Nb", "family": "dipole layers between amorphous silica and largely crystalline hafnia", "design": {"dopant": "Nb", "codopant": "Ba", "share": 75}, "added_cations_1e14_per_cm2": {"Ba": 5.44, "Nb": 1.81}, "method": "Learned potentials made this structure. NEP89 quenched the two films, and PET-MAD relaxed them, and then, with every mass set to 25 u, melted the middle of the stack at 5000 K, held it at 3200 K for 4.5 ps, cooled it to 1400 K in 9 ps and then to 100 K, and relaxed it. r²SCAN at 500 eV (PAW, Γ point, dipole correction) then relaxed it for up to 12 steps, towards 0.12 eV/Å. Atoms tagged 0 stayed where the potentials put them, and those tagged 2 moved as one body. The undoped stacks' and crystalline oxides' values were calculated beforehand in the DFT code, with the same PAW files. A threshold shift is the vacuum step of a blank, which is the same stack with a layer of HfO₂, less this stack's.", "check_against_measurements": "This method missed its check: for six elements, differences between mean shifts were 0.32 V off, where 0.25 was allowed and predicting no change gives 0.44. That supports a large change's direction, and not its size. The other quantities are unchecked. No measured shift was compared for Ba. No measured shift was compared for Nb.", "limits": "There is no silicon channel, gate metal or fixed charge, and the layer was put at the interface by hand. The potentials have no explicit long-range electrostatics. PET-MAD's energies favour large dipoles more than r²SCAN's do, so it probably exaggerates differences between layers. The slab's free faces can set its gap. The melt's height is fixed by an assumed volume for each oxide, which the added thickness mostly repeats.", "note": "This is one small glass. Its step scatters from glass to glass by 0.6 to 1.2 V, depending on the layer, so only the mean of many is a prediction. A state's shares are as the DFT code divides it among the atoms, and another division would give other shares.", "zero_of_the_shifts": "The blank only adds HfO₂ to HfO₂, which should shift nothing, yet its vacuum step lies 0.26 ± 0.05 V from that of the stack with no layer, for an unknown cause. So the zero of these shifts is unsure by about that much, and those from the blank were mostly more negative than the measured ones.", "threshold_shift_of_all_cells_V": {"mean": -1.18, "standard_error": 0.075, "cells": 127, "mean_from_the_stack_with_no_layer": -0.92}, "r2SCAN": {"vacuum_step_hafnia_less_silica_eV": -1.358, "slab_gap_eV": 4.114, "highest_filled_state_shares": {"O": 0.92, "Si": 0.01, "Hf": 0.02, "Ba": 0.05, "Nb": 0.0}, "lowest_empty_state_shares": {"O": 0.4, "Si": 0.0, "Hf": 0.6, "Ba": 0.0, "Nb": 0.0}, "threshold_shift_V": 0.474, "largest_force_left_eV_per_angstrom": 0.085, "dopants": {"Ba": {"effective_coordination_number": 5.36, "oxygen_bond_angstrom": 2.687, "share_of_its_oxygens_on_Si": 0.35, "share_of_its_oxygens_on_Hf": 0.69}, "Nb": {"effective_coordination_number": 4.41, "oxygen_bond_angstrom": 1.91, "share_of_its_oxygens_on_Si": 0.1, "share_of_its_oxygens_on_Hf": 0.8}}, "Si_O_Si_bridges": 45, "oxygens_on_one_Si": 6, "O_O_bonds": 0}, "structure_from_the_learned_potentials": {"cell_angstrom": [10.5, 10.5, 30.0], "elements": "O Si O O O O Si O O O Si O O Si O O Si Si Si O O Si O O O Si Si O Si O O O Si O O Si Si O O Si O Si O Si O O O O Si Si O O Si O O Si O O Si O O O O O O O Si O O O Si O O O Hf O O O O O Hf O O Hf O O Hf O O O Hf O O O Hf O O O Hf O Hf O O O O O O O O O O O Hf O O Hf Hf Hf O O Hf O O Hf Hf Hf Hf Hf Hf Hf O O O Hf Hf Hf O O O O O O Hf O O Ba Nb O Nb Ba O Ba O Ba Ba Ba O O O O O O O", "tags": "0100100010110011011101001011001101001001100010000001001000010111011011111122122211121122122121122121112221121222221121222221212221111111211112121111111111111111111", "positions_angstrom": [[7.891, 5.193, 6.513], [9.318, 1.868, 10.558], [6.822, 0.282, 8.242], [1.609, 0.13, 8.193], [1.74, 2.115, 10.396], [0.536, 1.276, 6.071], [8.693, 3.921, 7.177], [8.406, 7.182, 8.214], [1.161, 9.294, 11.412], [0.491, 7.145, 8.106], [8.852, 4.825, 10.24], [7.8, 1.788, 10.052], [2.058, 3.404, 5.563], [9.74, 7.282, 9.152], [9.912, 6.069, 10.245], [6.647, 8.298, 10.01], [4.563, 2.6, 8.451], [2.488, 8.348, 11.641], [2.752, 3.439, 10.589], [7.438, 5.563, 10.586], [5.439, 8.671, 7.946], [10.066, 9.471, 11.354], [3.94, 5.146, 5.424], [1.858, 6.798, 5.833], [2.594, 4.875, 9.767], [4.308, 0.776, 6.122], [6.288, 6.769, 10.514], [9.288, 8.812, 12.601], [6.03, 9.64, 9.096], [7.02, 7.79, 6.04], [4.942, 1.328, 12.585], [2.273, 7.389, 12.914], [7.302, 1.797, 8.508], [9.645, 8.709, 9.957], [4.41, 7.724, 5.678], [0.564, 7.515, 6.51], [5.982, 8.059, 13.187], [9.622, 7.086, 5.882], [4.414, 2.258, 5.374], [8.989, 7.74, 13.811], [9.645, 0.592, 11.537], [1.221, 1.483, 8.995], [6.127, 2.892, 8.549], [3.434, 6.524, 6.16], [4.088, 2.756, 9.966], [3.928, 3.719, 7.497], [5.436, 10.142, 5.765], [4.317, 1.161, 7.714], [8.194, 6.815, 6.633], [3.628, 3.622, 5.908], [8.135, 2.38, 7.224], [3.656, 9.431, 11.942], [0.884, 2.815, 6.492], [3.536, 6.479, 7.77], [10.119, 1.464, 9.211], [1.424, 10.497, 6.571], [8.848, 4.271, 8.737], [2.868, 0.084, 5.835], [5.616, 8.594, 6.329], [9.413, 3.477, 11.096], [0.703, 9.109, 6.252], [4.873, 7.979, 14.313], [10.165, 0.386, 16.143], [5.231, 10.47, 10.214], [10.112, 3.799, 6.403], [2.754, 3.775, 12.132], [3.438, 6.233, 9.385], [1.507, 2.741, 8.008], [5.019, 6.084, 9.788], [5.847, 6.886, 12.086], [4.935, 10.443, 11.846], [2.815, 7.481, 10.259], [3.828, 7.624, 16.756], [6.677, 0.877, 20.9], [10.097, 0.584, 23.097], [8.35, 9.968, 22.81], [10.408, 8.4, 20.496], [6.598, 9.646, 24.622], [8.348, 7.244, 22.618], [8.345, 1.994, 22.61], [6.806, 10.206, 18.927], [8.38, 6.061, 18.912], [6.581, 4.704, 17.094], [4.847, 8.498, 24.199], [10.039, 5.905, 20.976], [7.932, 8.645, 19.248], [1.346, 8.5, 24.202], [1.346, 4.721, 22.812], [0.968, 9.224, 17.982], [4.846, 9.969, 22.807], [8.346, 3.245, 24.196], [1.009, 1.261, 18.799], [8.348, 4.719, 22.81], [5.113, 2.524, 15.89], [1.373, 6.872, 20.485], [3.098, 1.953, 24.566], [3.102, 7.204, 24.575], [1.079, 5.798, 18.843], [6.597, 5.833, 23.101], [2.647, 0.572, 20.848], [8.35, 2.175, 20.519], [5.137, 3.707, 18.798], [4.845, 4.72, 22.811], [6.594, 7.205, 24.57], [6.596, 1.953, 24.564], [3.165, 3.186, 20.381], [1.075, 7.198, 15.821], [4.843, 7.245, 22.615], [2.603, 8.435, 20.052], [4.845, 1.994, 22.61], [10.093, 1.952, 24.569], [1.346, 9.97, 22.809], [3.096, 0.584, 23.095], [1.344, 7.247, 22.62], [7.914, 2.09, 16.561], [9.901, 4.69, 18.94], [8.348, 8.497, 24.201], [3.02, 7.388, 14.967], [3.096, 9.646, 24.622], [1.343, 1.997, 22.612], [4.845, 3.245, 24.196], [10.098, 9.644, 24.626], [10.094, 7.202, 24.578], [1.464, 2.275, 20.554], [10.096, 5.835, 23.104], [9.781, 1.7, 17.514], [1.345, 3.247, 24.198], [6.599, 0.582, 23.094], [3.096, 5.835, 23.103], [5.018, 2.369, 20.375], [2.137, 9.504, 15.317], [5.558, 1.409, 18.579], [6.59, 3.521, 20.886], [8.575, 7.368, 20.512], [4.606, 7.518, 20.44], [6.597, 5.006, 19.366], [6.596, 4.393, 24.624], [6.648, 6.401, 20.96], [10.483, 3.57, 17.405], [10.185, 3.303, 20.391], [3.146, 6.074, 21.01], [10.096, 4.392, 24.626], [1.091, 9.93, 19.925], [3.095, 4.393, 24.626], [5.204, 9.209, 19.648], [0.981, 5.007, 13.521], [0.595, 8.987, 16.151], [8.092, 3.479, 18.923], [6.282, 2.847, 17.212], [3.183, 5.08, 17.541], [8.571, 0.9, 18.953], [7.657, 0.179, 14.819], [9.44, 6.274, 13.566], [3.746, 10.101, 17.381], [4.83, 3.685, 13.48], [6.432, 7.31, 16.642], [10.251, 0.727, 21.026], [6.156, 9.548, 12.567], [5.13, 6.389, 18.927], [7.351, 7.828, 14.044], [3.178, 5.414, 14.925], [9.389, 8.561, 15.176], [6.472, 9.862, 17.008]]}, "structure_after_r2SCAN": {"cell_angstrom": [10.5, 10.5, 30.0], "elements": "O Si O O O O Si O O O Si O O Si O O Si Si Si O O Si O O O Si Si O Si O O O Si O O Si Si O O Si O Si O Si O O O O Si Si O O Si O O Si O O Si O O O O O O O Si O O O Si O O O Hf O O O O O Hf O O Hf O O Hf O O O Hf O O O Hf O O O Hf O Hf O O O O O O O O O O O Hf O O Hf Hf Hf O O Hf O O Hf Hf Hf Hf Hf Hf Hf O O O Hf Hf Hf O O O O O O Hf O O Ba Nb O Nb Ba O Ba O Ba Ba Ba O O O O O O O", "tags": "0100100010110011011101001011001101001001100010000001001000010111011011111122122211121122122121122121112221121222221121222221212221111111211112121111111111111111111", "positions_angstrom": [[7.891, 5.193, 6.513], [9.325, 1.859, 10.548], [6.822, 0.282, 8.242], [1.609, 0.13, 8.193], [1.732, 2.12, 10.395], [0.536, 1.276, 6.071], [8.693, 3.921, 7.177], [8.406, 7.182, 8.214], [1.226, 9.282, 11.386], [0.491, 7.145, 8.106], [8.862, 4.824, 10.242], [7.803, 1.774, 10.053], [2.058, 3.404, 5.563], [9.74, 7.282, 9.152], [9.916, 6.068, 10.234], [6.664, 8.3, 9.993], [4.563, 2.6, 8.451], [2.538, 8.313, 11.63], [2.752, 3.437, 10.6], [7.445, 5.562, 10.578], [5.439, 8.671, 7.946], [10.134, 9.464, 11.334], [3.94, 5.146, 5.424], [1.858, 6.798, 5.833], [2.608, 4.874, 9.778], [4.308, 0.776, 6.122], [6.298, 6.769, 10.485], [9.4, 8.797, 12.602], [6.03, 9.64, 9.096], [7.02, 7.79, 6.04], [4.93, 1.309, 12.553], [2.341, 7.322, 12.879], [7.302, 1.797, 8.508], [9.668, 8.712, 9.95], [4.41, 7.724, 5.678], [0.564, 7.515, 6.51], [6.057, 8.078, 13.132], [9.622, 7.086, 5.882], [4.414, 2.258, 5.374], [9.078, 7.639, 13.726], [9.682, 0.58, 11.522], [1.221, 1.483, 8.995], [6.127, 2.892, 8.549], [3.434, 6.524, 6.16], [4.083, 2.753, 9.965], [3.928, 3.719, 7.497], [5.436, 10.142, 5.765], [4.317, 1.161, 7.714], [8.194, 6.815, 6.633], [3.628, 3.622, 5.908], [8.135, 2.38, 7.224], [3.713, 9.379, 11.954], [0.884, 2.815, 6.492], [3.536, 6.479, 7.77], [10.116, 1.463, 9.195], [1.424, 10.497, 6.571], [8.848, 4.271, 8.737], [2.868, 0.084, 5.835], [5.616, 8.594, 6.329], [9.395, 3.462, 11.094], [0.703, 9.109, 6.252], [4.988, 8.023, 14.292], [10.38, 0.23, 15.981], [5.216, 10.468, 10.197], [10.112, 3.799, 6.403], [2.774, 3.757, 12.144], [3.454, 6.223, 9.379], [1.507, 2.741, 8.008], [5.041, 6.067, 9.758], [5.841, 6.902, 12.049], [4.956, 10.421, 11.829], [2.856, 7.487, 10.23], [4.007, 7.437, 16.696], [6.967, 0.7, 20.773], [10.39, 0.392, 22.971], [8.643, 9.776, 22.684], [10.68, 8.211, 20.396], [6.891, 9.454, 24.496], [8.642, 7.052, 22.492], [8.638, 1.802, 22.484], [7.071, 10.032, 18.816], [8.683, 5.888, 18.784], [6.87, 4.559, 17.002], [5.14, 8.306, 24.073], [10.331, 5.715, 20.846], [8.186, 8.466, 19.15], [1.639, 8.308, 24.076], [1.639, 4.529, 22.686], [1.117, 9.02, 17.869], [5.14, 9.776, 22.681], [8.639, 3.053, 24.07], [1.283, 1.065, 18.658], [8.641, 4.527, 22.684], [5.381, 2.433, 15.772], [1.663, 6.685, 20.357], [3.391, 1.761, 24.44], [3.395, 7.012, 24.449], [1.389, 5.583, 18.73], [6.89, 5.641, 22.975], [2.908, 0.366, 20.718], [8.661, 1.988, 20.393], [5.419, 3.556, 18.696], [5.138, 4.528, 22.685], [6.887, 7.013, 24.444], [6.889, 1.761, 24.438], [3.456, 2.982, 20.264], [1.226, 7.029, 15.661], [5.136, 7.053, 22.489], [2.869, 8.246, 19.871], [5.138, 1.802, 22.484], [10.386, 1.76, 24.443], [1.639, 9.777, 22.683], [3.39, 0.392, 22.969], [1.637, 7.055, 22.494], [8.185, 1.948, 16.428], [10.195, 4.512, 18.799], [8.641, 8.305, 24.075], [3.194, 7.274, 14.903], [3.389, 9.454, 24.496], [1.636, 1.804, 22.486], [5.138, 3.053, 24.07], [10.392, 9.452, 24.5], [10.387, 7.01, 24.452], [1.762, 2.071, 20.421], [10.389, 5.643, 22.978], [10.039, 1.53, 17.379], [1.638, 3.055, 24.072], [6.892, 0.39, 22.968], [3.389, 5.643, 22.977], [5.327, 2.202, 20.264], [2.312, 9.354, 15.263], [5.849, 1.261, 18.458], [6.897, 3.35, 20.771], [8.862, 7.18, 20.387], [4.894, 7.34, 20.314], [6.898, 4.836, 19.248], [6.889, 4.201, 24.498], [6.938, 6.22, 20.841], [10.74, 3.4, 17.239], [10.492, 3.114, 20.238], [3.438, 5.902, 20.879], [10.389, 4.2, 24.5], [1.336, 9.738, 19.798], [3.388, 4.201, 24.5], [5.46, 9.051, 19.539], [1.054, 4.92, 13.662], [0.75, 8.827, 16.046], [8.392, 3.291, 18.802], [6.553, 2.704, 17.099], [3.507, 4.927, 17.44], [8.851, 0.712, 18.819], [7.884, 0.076, 14.699], [9.466, 6.17, 13.393], [3.97, 9.914, 17.316], [4.96, 3.663, 13.355], [6.678, 7.176, 16.532], [10.521, 0.549, 20.898], [6.228, 9.565, 12.51], [5.443, 6.238, 18.801], [7.446, 7.795, 13.936], [3.416, 5.31, 14.825], [9.499, 8.36, 15.138], [6.708, 9.704, 16.904]]}, "run_times": ["melt and quench of 2 cells with the learned potential PET-MAD, 64 runs (163 atoms): 2,901 to 10,385 s each on 4 vCPUs (AMD EPYC, Intel Xeon).", "r²SCAN relaxation, 127 runs (163 atoms): 127 to 1,508 s each on 16 vCPUs (AMD EPYC, Intel Xeon).", "HSE06 single point, 4 runs (163 atoms): 476 to 915 s each on 16 vCPUs (AMD EPYC, Intel Xeon)."]}